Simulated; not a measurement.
{"subject": "Diffusion of one Ir adatom on graphene under 3% of biaxial tension", "series": ["Adatoms on graphene under 3% of biaxial tension, in which the adatom changes", "Ir adatoms on graphene, under strain, in which the biaxial strain changes"], "substrate": "The cell has C₅₀ and one adatom, in 12.64 × 12.64 Å at 60°, and is 15.5 Å high. The sheet is free-standing, with no atom held, and its unstrained r²SCAN+rVV10 lattice constant is 2.455 Å. The clean slab was relaxed in each semilocal method, also from one random shake, which found nothing lower by over 0.02 eV.", "method": {"r²SCAN+rVV10": "Plane-wave PAW in the DFT code, with a cutoff of 570 eV (the middle of a smooth one), 4 × 4 k-points centred on Γ, Gaussian smearing of 0.05 eV extrapolated to zero, and a dipole correction. Spin is collinear, with a free moment. Each site and saddle is converged to 0.03 eV/Å on DFT's own forces, and each saddle's DFT curvature along its path is negative or nearly zero, unless a doubt says otherwise. Forces had an SCF tolerance of 1e-6 eV an atom, which is looser than the default. Each energy had the default, and the program's search for lower electronic states.", "rev-vdW-DF2": "Converged in the same way at its own lattice constant (+0.4%), with a cutoff of 420 eV. r²SCAN+rVV10's points didn't give its barriers, so it had a search of its own, from those paths.", "PBEsol": "Converged in the same way at its own lattice constant (+0.2%), with a cutoff of 420 eV. r²SCAN+rVV10's points didn't give its barriers, so it had a search of its own, from those paths.", "search": "The learned potential PET-MAD-S v1.6.0 and then PET-OMAD-S v1.0.0, corrected to this case's 12 r²SCAN+rVV10 points, proposed the structures. From 4 unlike places it found 1 site and traced 1 path between sites. Exchange with the surface's atoms isn't covered. Every energy here is DFT's, but which sites a saddle joins, and the stability of each point in other directions, rest on that corrected potential.", "left_out": "The energies have no zero-point or thermal part, and no spin–orbit coupling. The cell is neutral, and the surface has no defects but those named."}, "known_errors": ["Against 87 measured barriers on flat faces, mostly of metals, r²SCAN+rVV10's median error is 26% (0.08 eV), more often too high than too low, which misses our mark of 20%. Between cases that share an adatom or a substrate and differ by over 0.1 eV, it has the right order in 169 of 186 pairs, with a mean error of 47% of the mean difference. The measurements have errors too, and those of different laboratories sometimes differ severalfold. Only 9 of them aren't on metals (Ge(001), Si(001), TiO2(110), graphene), and there the median error is 31% (0.09 eV), or 26% in PBEsol.", "Against 26 measured adsorption energies of metal atoms, nearly all on metals, r²SCAN+rVV10's median error is 26% (0.53 eV; always guessing the measured median gives 15%), and it binds too strongly in 21. That misses our mark of 10%.", "A harder search from other starts, begun on another potential, was made for 10 random cases of this sort. It changed 1 of 8 barriers by over 0.03 eV (+0.03 eV), and 1 more had a value in only one of the searches. Rearranged structures are only met by chance, and it met one over 0.1 eV below the usual search's lowest in none of those cases. In one its lowest site was 0.4 eV (15%) higher.", "In 5 random cases on sheets, a wider cell changed barriers by a mean of 0.01 eV (2% of their mean size) and at most 0.02 eV, and adsorption energies by a mean of 0.03 eV (1% of their mean size) and at most 0.08 eV. In 1 case the larger cell gave no barrier."], "meanings": "An adsorption energy is from the clean slab and the free atom, and is negative where the atom binds. A barrier for hopping is the highest saddle on the lowest route that was found from the adatom's lowest site to a copy of it, less that site's energy. A structure counts as rearranged, and not as a site, if an atom of the slab has left its place, or if the adatom lies over 2 Å below where it would touch the slab from above (by covalent radii).", "energies_eV": {"barrier for hopping, in the easiest direction": {"r²SCAN+rVV10": 0.058, "rev-vdW-DF2": 0.001, "PBEsol": 0.177}, "adsorption energy": {"r²SCAN+rVV10": -1.442, "rev-vdW-DF2": -1.773, "PBEsol": -2.281}}, "agreement_between_methods": ["The barrier for hopping spans 0.176 eV among these 3 methods, or 224% of their mean size.", "The adsorption energy spans 0.839 eV among these 3 methods, or 46% of their mean size.", "They agree on the sign of each energy that more than one of them gives."], "rates_per_second": {"about": "At 25, 100, 250 and 400 °C, for crossing one copy of that saddle from the site that its barrier counts from, by transition-state theory with no tunnelling or recrossing. Every method takes r²SCAN+rVV10's prefactors, which treat the adatom alone, on a held slab, as a quantum harmonic oscillator. The prefactors haven't been checked against measurements, and an error of 0.1 eV in a barrier changes a rate 49-fold at 25 °C and 5.6-fold at 400 °C.", "hopping, in the easiest direction": {"prefactor": "1.1e12, 1.1e12, 1.1e12, 1.1e12 (from vibrations of 0.8, 2.0 and 5.2 THz at the site, and 1.4 and 5.1 THz across the saddle)", "note": "The barrier is under 3 kT from 25 °C in r²SCAN+rVV10 and rev-vdW-DF2. The motion is then no longer by separate hops, and the rate is only a scale.", "r²SCAN+rVV10": "1.2e11, 1.8e11, 3.0e11, 4.0e11", "rev-vdW-DF2": "1.1e12, 1.1e12, 1.1e12, 1.1e12", "PBEsol": "1.1e9, 4.5e9, 2.2e10, 5.2e10", "fastest_over_slowest": "9.4e2, 2.4e2, 50, 21"}}, "routes_in_r²SCAN+rVV10": {"barrier for hopping, in the easiest direction": "Routes of this height span the whole plane. On the corrected potential one of them has 2 moves, of 1.3 and 1.3 Å, and advances by (2.5, 0.0) Å."}, "sites_and_saddles_in_r²SCAN+rVV10": {"lowest site": {"place": "a bond's middle", "nearest_neighbours_A": "2 C at 2.05", "height_over_the_clean_slab's_outermost_atom_A": 2.05, "most_displaced_atom_of_the_slab": "C, by 0.14 Å", "adatom's_Bader_charge_e": 0.14, "adatom's_Hirshfeld_moment_muB": 1.02, "cell's_moment_muB": 1.0, "change_in_the_work_function_eV": -0.23, "atoms_around_the_adatom_A": "Ir 0.00 0.00 0.00; C -0.65 -0.38 -1.91; C 0.65 0.37 -1.91; C -1.93 0.38 -2.01; C 0.64 1.86 -2.01; C -0.63 -1.86 -2.01; C 1.93 -0.38 -2.01; C -1.91 1.83 -2.06; C -0.63 2.56 -2.06; C 0.63 -2.57 -2.06; C 1.91 -1.83 -2.06; C -3.17 -0.36 -2.04; C 1.90 2.56 -2.04; C -1.90 -2.57 -2.04; C 3.17 0.36 -2.04; C -3.16 -1.83 -2.04; C 3.17 1.83 -2.04"}, "saddle of the hop": {"energy_over_the_lowest_site_eV": 0.058, "place": "0.7 Å from the site above C", "nearest_neighbours_A": "1 C at 2.01, 1 C at 2.21, 1 C at 2.22", "height_over_the_clean_slab's_outermost_atom_A": 1.89, "most_displaced_atom_of_the_slab": "C, by 0.08 Å", "adatom's_Bader_charge_e": 0.17, "adatom's_Hirshfeld_moment_muB": 0.83, "cell's_moment_muB": 1.0, "change_in_the_work_function_eV": -0.23, "adatom's_rough_share_of_the_motion_along_the_path": 0.92, "atoms_around_the_adatom_A": "Ir 0.00 0.00 0.00; C 0.64 -0.37 -1.87; C 0.61 1.11 -1.81; C -0.66 -1.09 -1.81; C -0.67 1.85 -1.89; C -1.94 -0.35 -1.89; C 1.92 -1.11 -1.92; C -1.94 1.11 -1.93; C 1.90 1.85 -1.85; C -0.65 -2.57 -1.85; C 3.15 -0.37 -1.91; C 1.89 -2.55 -1.91; C 3.15 1.11 -1.89; C 0.61 -3.28 -1.89; C -0.66 3.30 -1.89; C -3.19 -1.09 -1.89; C -3.19 1.84 -1.93"}}, "in_the_other_searches": {"rev-vdW-DF2": {"lowest site": {"place": "0.5 Å from a bond's middle", "nearest_neighbours_A": "2 C at 2.06", "size_of_the_adatom's_moment_muB": 0.77}, "saddle of the easiest hop": {"place": "0.6 Å from a bond's middle", "nearest_neighbours_A": "1 C at 2.03, 1 C at 2.11, 1 C at 2.36", "size_of_the_adatom's_moment_muB": 0.73}}, "PBEsol": {"lowest site": {"place": "a hexagon's centre", "nearest_neighbours_A": "1 C at 2.21, 2 C at 2.22, 1 C at 2.23, 1 C at 2.24, 1 C at 2.25", "size_of_the_adatom's_moment_muB": 0.7}, "saddle of the easiest hop": {"place": "a bond's middle", "nearest_neighbours_A": "2 C at 2.02", "size_of_the_adatom's_moment_muB": 0.8}}}, "clean_surface": {"work_function_eV": {"r²SCAN+rVV10": 4.52, "rev-vdW-DF2": 4.64, "PBEsol": 4.55}}, "free_atom": {"moment_muB": {"r²SCAN+rVV10": 3.0, "rev-vdW-DF2": 3.0, "PBEsol": 3.0}}, "run_times": ["r²SCAN+rVV10 scan of a sheet's lattice constant in the DFT code (2 atoms): 6 s on 8 vCPUs (AMD EPYC).", "r²SCAN+rVV10 relaxation of a clean slab (50 atoms): 73 s on 16 vCPUs (AMD EPYC).", "search for sites and paths on the learned potential PET-MAD-S v1.6.0 (51 atoms): 44 s on 8 vCPUs (Intel Xeon).", "r²SCAN+rVV10 single points that steer the search in the DFT code, 3 runs (51 atoms): 12 to 38 s each on one H100.", "search for sites and paths on the learned potential PET-OMAD-S v1.0.0, corrected to the DFT points so far, 7 runs (51 atoms): 52 to 149 s each on 8 vCPUs (AMD EPYC, Intel Xeon).", "r²SCAN+rVV10 points that settle a minimum, and its search for lower states, in the DFT code, 3 runs (51 atoms): 38 to 68 s each on one H100.", "r²SCAN+rVV10 points that settle a saddle, and its search for lower states, in the DFT code (51 atoms): 55 s on one H100.", "r²SCAN+rVV10 single point of a clean slab, with the search for lower states, in the DFT code (50 atoms): 12 s on one H100.", "r²SCAN+rVV10 states of a free atom in the DFT code (1 atoms): 242 s on 8 vCPUs (AMD EPYC).", "r²SCAN+rVV10 single points for the adatom's vibrations in the DFT code, 2 runs (51 atoms): 29 to 32 s each on one H100.", "rev-vdW-DF2 scan of a sheet's lattice constant in the DFT code (2 atoms): 8 s on 8 vCPUs (AMD EPYC).", "rev-vdW-DF2 relaxation of a clean slab, 2 runs (50 atoms): 15 to 182 s each on 16 vCPUs (AMD EPYC).", "rev-vdW-DF2 single point of a clean slab, with the search for lower states, in the DFT code (50 atoms): 50 s on 16 vCPUs (AMD EPYC).", "rev-vdW-DF2 states of a free atom in the DFT code (1 atoms): 164 s on 8 vCPUs (AMD EPYC).", "rev-vdW-DF2 points that settle a minimum, and its search for lower states, in the DFT code, 5 runs (51 atoms): 30 to 53 s each on one H100.", "rev-vdW-DF2 points that settle a saddle, and its search for lower states, in the DFT code, 3 runs (51 atoms): 40 to 75 s each on one H100.", "rev-vdW-DF2 single points that steer the search in the DFT code (51 atoms): 12 s on one H100.", "PBEsol scan of a sheet's lattice constant in the DFT code (2 atoms): 5 s on 8 vCPUs (AMD EPYC).", "PBEsol relaxation of a clean slab, 2 runs (50 atoms): 15 to 53 s each on 16 vCPUs (AMD EPYC, Intel Xeon).", "PBEsol single point of a clean slab, with the search for lower states, in the DFT code (50 atoms): 50 s on 16 vCPUs (Intel Xeon).", "PBEsol states of a free atom in the DFT code (1 atoms): 30 s on 8 vCPUs (AMD EPYC).", "PBEsol points that settle a minimum, and its search for lower states, in the DFT code, 2 runs (51 atoms): 43 to 61 s each on one H100.", "PBEsol points that settle a saddle, and its search for lower states, in the DFT code (51 atoms): 56 s on one H100."]}